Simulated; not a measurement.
{"series": "Crystals in Pm-3m with 1 Mg and 1 X in the primitive cell: Hall coefficients", "what_changes": "the element X, and at times its site or the structure's type", "about": "These values are gathered from the members' own records, and the series may have further members that aren't given here. A pair of members is compared in the methods that have both. The methods disagree on it if two put it in opposite orders, each by more than any stated margin, and it's otherwise too close to tell if one is within that margin. Signs are counted likewise. A percentage is null where the mean size is within the margin. Agreement between methods doesn't show that they're right.", "quantities": [{"quantity": "the mean weak-field Hall coefficient at 295 K, for equal mean free paths, in 1e-10 m³/C", "methods_and_checks": ["Plane-wave PAW DFT, on perfect crystals at zero pressure, some of which may really be disordered, or stable only at another pressure or temperature. The main method is r²SCAN. Every method takes the main one's 0 K lattice. The transport is semiclassical, and the scattering isn't calculated: all states are assumed to have equal paths. The mean is a third of the Hall tensor's trace, and is negative for electrons. Our Hall coefficients missed their lab check, which was fixed beforehand for equal paths. In 15 nonmagnetic compounds at room temperature, two of them silicides and none an aluminide, the main method's differed from the measured ones by a median 59%, with one sign wrong, and 5 of 14 elements' signs were wrong too. For equal times the compounds' differed by 57%, with no sign wrong. With the phonons' own scattering they differed by 39%, with no sign wrong, in the 14 that gave a value. Most of the measurements are of films or were read off figures, and three doubtful ones were left out. Other studies of three of our worst misses, which we looked for only afterwards, differ from those used by up to tenfold and lie nearer to ours, so these figures may overstate our errors up to twofold."], "members": [{"member": "SrMg (Pm-3m)", "r²SCAN": 1.07, "PBEsol": 1.27, "LAK": 0.981, "HSE06": 1.05, "r²SCAN with spin–orbit coupling": 1.06}, {"member": "YMg (Pm-3m)", "note": "The mean Hall coefficient's sign depends on the scattering: r²SCAN's for equal paths is the opposite of that for the phonons' own scattering in r²SCAN and RPBE, and so may be wrong.", "r²SCAN": 1.78, "PBEsol": 1.93, "LAK": 1.55, "HSE06": 1.49, "r²SCAN with spin–orbit coupling": 1.71}, {"member": "MgRh (Pm-3m)", "note": "In HSE06 the program warned of a possible lower state, with a gap or unpaired spins, though true metals can get that warning too. None was searched for.", "r²SCAN": 0.94, "PBEsol": 1.04, "LAK": 0.977, "HSE06": 0.961, "r²SCAN with spin–orbit coupling": 0.955}, {"member": "MgPd (Pm-3m)", "note": "Its lattice has imaginary harmonic phonons at 295 K in r²SCAN, PBEsol and RPBE, of up to 1.9i meV. Whether the real crystal keeps this structure wasn't calculated.", "r²SCAN": -0.558, "PBEsol": -0.573, "LAK": -0.559, "HSE06": -0.604, "r²SCAN with spin–orbit coupling": -0.622}, {"member": "MgAg (Pm-3m)", "r²SCAN": 0.557, "PBEsol": 0.523, "LAK": 0.578, "HSE06": 0.55, "r²SCAN with spin–orbit coupling": 0.538}, {"member": "LaMg (Pm-3m)", "r²SCAN": -0.903, "PBEsol": -0.859, "LAK": -0.849, "HSE06": -0.772, "r²SCAN with spin–orbit coupling": -1.18}, {"member": "LuMg (Pm-3m)", "note": "The mean Hall coefficient's sign depends on the scattering: r²SCAN's for equal paths is the opposite of that for equal times and the phonons' own scattering in r²SCAN, PBEsol and RPBE, and so may be wrong. In r²SCAN its bands' parts of the mean Hall coefficient for equal paths nearly cancel, so unequal scattering could change even its sign.", "r²SCAN": 0.431, "PBEsol": 0.908, "LAK": 0.008, "HSE06": -0.117, "r²SCAN with spin–orbit coupling": 0.088}, {"member": "MgAu (Pm-3m)", "r²SCAN": -0.37, "PBEsol": -0.376, "LAK": -0.387, "HSE06": -0.247, "r²SCAN with spin–orbit coupling": -0.27}, {"member": "MgHg (Pm-3m)", "note": "The mean Hall coefficient's sign depends on the scattering: r²SCAN's for equal paths is the opposite of that for the phonons' own scattering in r²SCAN and PBEsol, and so may be wrong. In r²SCAN its bands' parts of the mean Hall coefficient for equal paths nearly cancel, so unequal scattering could change even its sign.", "r²SCAN": -0.219, "PBEsol": -0.27, "LAK": -0.249, "HSE06": -0.217, "r²SCAN with spin–orbit coupling": 0.136}, {"member": "MgTl (Pm-3m)", "note": "In r²SCAN its bands' parts of the mean Hall coefficient for equal paths nearly cancel, so unequal scattering could change even its sign.", "r²SCAN": -0.505, "PBEsol": -0.724, "LAK": -0.762, "HSE06": -0.638, "r²SCAN with spin–orbit coupling": -0.622}], "agreement": {"margin": 0.05, "all methods": {"on_each_member's_sign": {"agree": 8, "disagree": 2}, "on_each_pair's_order": {"agree": 40, "disagree": 2, "too_close_to_tell": 3}}, "PBEsol against r²SCAN": {"on_each_member's_sign": {"agree": 10, "disagree": 0}, "on_each_pair's_order": {"agree": 43, "disagree": 2}, "mean_difference": 0.0646, "mean_absolute_difference_as_percent_of_the_mean_size": 17.7, "mean_absolute_difference_in_changes_between_members_as_percent_of_their_mean_size": 20.2}, "LAK against r²SCAN": {"on_each_member's_sign": {"agree": 9, "disagree": 0, "too_close_to_tell": 1}, "on_each_pair's_order": {"agree": 43, "disagree": 1, "too_close_to_tell": 1}, "mean_difference": -0.0935, "mean_absolute_difference_as_percent_of_the_mean_size": 15.8, "mean_absolute_difference_in_changes_between_members_as_percent_of_their_mean_size": 17.1}, "HSE06 against r²SCAN": {"on_each_member's_sign": {"agree": 9, "disagree": 1}, "on_each_pair's_order": {"agree": 43, "disagree": 0, "too_close_to_tell": 2}, "mean_difference": -0.0767, "mean_absolute_difference_as_percent_of_the_mean_size": 18.0, "mean_absolute_difference_in_changes_between_members_as_percent_of_their_mean_size": 21.5}, "r²SCAN with spin–orbit coupling against r²SCAN": {"on_each_member's_sign": {"agree": 9, "disagree": 1}, "on_each_pair's_order": {"agree": 43, "disagree": 0, "too_close_to_tell": 2}, "mean_difference": -0.043, "mean_absolute_difference_as_percent_of_the_mean_size": 18.7, "mean_absolute_difference_in_changes_between_members_as_percent_of_their_mean_size": 21.2}}}, {"quantity": "the mean weak-field Hall coefficient at 295 K, for equal relaxation times, in 1e-10 m³/C", "methods_and_checks": ["Plane-wave PAW DFT, on perfect crystals at zero pressure, some of which may really be disordered, or stable only at another pressure or temperature. The main method is r²SCAN. Every method takes the main one's 0 K lattice. The transport is semiclassical, and the scattering isn't calculated: all states are assumed to have equal times. The mean is a third of the Hall tensor's trace, and is negative for electrons. Our Hall coefficients missed their lab check, which was fixed beforehand for equal paths. In 15 nonmagnetic compounds at room temperature, two of them silicides and none an aluminide, the main method's differed from the measured ones by a median 59%, with one sign wrong, and 5 of 14 elements' signs were wrong too. For equal times the compounds' differed by 57%, with no sign wrong. With the phonons' own scattering they differed by 39%, with no sign wrong, in the 14 that gave a value. Most of the measurements are of films or were read off figures, and three doubtful ones were left out. Other studies of three of our worst misses, which we looked for only afterwards, differ from those used by up to tenfold and lie nearer to ours, so these figures may overstate our errors up to twofold."], "members": [{"member": "SrMg (Pm-3m)", "r²SCAN": 1.3, "PBEsol": 2.3, "LAK": 0.93, "HSE06": 1.21, "r²SCAN with spin–orbit coupling": 1.28}, {"member": "YMg (Pm-3m)", "note": "The mean Hall coefficient's sign depends on the scattering: r²SCAN's for equal paths is the opposite of that for the phonons' own scattering in r²SCAN and RPBE, and so may be wrong.", "r²SCAN": 0.377, "PBEsol": 0.205, "LAK": 1.07, "HSE06": 0.659, "r²SCAN with spin–orbit coupling": 0.476}, {"member": "MgRh (Pm-3m)", "note": "In HSE06 the program warned of a possible lower state, with a gap or unpaired spins, though true metals can get that warning too. None was searched for.", "r²SCAN": 0.493, "PBEsol": 0.498, "LAK": 0.563, "HSE06": 0.535, "r²SCAN with spin–orbit coupling": 0.545}, {"member": "MgPd (Pm-3m)", "note": "Its lattice has imaginary harmonic phonons at 295 K in r²SCAN, PBEsol and RPBE, of up to 1.9i meV. Whether the real crystal keeps this structure wasn't calculated.", "r²SCAN": -0.17, "PBEsol": -0.169, "LAK": -0.06, "HSE06": -0.198, "r²SCAN with spin–orbit coupling": -0.322}, {"member": "MgAg (Pm-3m)", "r²SCAN": -0.031, "PBEsol": -0.068, "LAK": -0.028, "HSE06": -0.075, "r²SCAN with spin–orbit coupling": -0.061}, {"member": "LaMg (Pm-3m)", "r²SCAN": -1.38, "PBEsol": -1.51, "LAK": -0.689, "HSE06": -1.25, "r²SCAN with spin–orbit coupling": -1.84}, {"member": "LuMg (Pm-3m)", "note": "The mean Hall coefficient's sign depends on the scattering: r²SCAN's for equal paths is the opposite of that for equal times and the phonons' own scattering in r²SCAN, PBEsol and RPBE, and so may be wrong. In r²SCAN its bands' parts of the mean Hall coefficient for equal paths nearly cancel, so unequal scattering could change even its sign.", "r²SCAN": -0.754, "PBEsol": -0.88, "LAK": -0.676, "HSE06": -0.721, "r²SCAN with spin–orbit coupling": -0.544}, {"member": "MgAu (Pm-3m)", "r²SCAN": -0.591, "PBEsol": -0.595, "LAK": -0.616, "HSE06": -0.437, "r²SCAN with spin–orbit coupling": -0.486}, {"member": "MgHg (Pm-3m)", "note": "The mean Hall coefficient's sign depends on the scattering: r²SCAN's for equal paths is the opposite of that for the phonons' own scattering in r²SCAN and PBEsol, and so may be wrong. In r²SCAN its bands' parts of the mean Hall coefficient for equal paths nearly cancel, so unequal scattering could change even its sign.", "r²SCAN": 0.018, "PBEsol": -0.046, "LAK": -0.014, "HSE06": 0.027, "r²SCAN with spin–orbit coupling": 0.068}, {"member": "MgTl (Pm-3m)", "note": "In r²SCAN its bands' parts of the mean Hall coefficient for equal paths nearly cancel, so unequal scattering could change even its sign.", "r²SCAN": -0.428, "PBEsol": -0.477, "LAK": -0.569, "HSE06": -0.425, "r²SCAN with spin–orbit coupling": -0.231}], "agreement": {"margin": 0.05, "all methods": {"on_each_member's_sign": {"agree": 8, "disagree": 0, "too_close_to_tell": 2}, "on_each_pair's_order": {"agree": 37, "disagree": 3, "too_close_to_tell": 5}}, "PBEsol against r²SCAN": {"on_each_member's_sign": {"agree": 8, "disagree": 0, "too_close_to_tell": 2}, "on_each_pair's_order": {"agree": 44, "disagree": 0, "too_close_to_tell": 1}, "mean_difference": 0.0424, "mean_absolute_difference_as_percent_of_the_mean_size": 28.7, "mean_absolute_difference_in_changes_between_members_as_percent_of_their_mean_size": 31.5}, "LAK against r²SCAN": {"on_each_member's_sign": {"agree": 8, "disagree": 0, "too_close_to_tell": 2}, "on_each_pair's_order": {"agree": 38, "disagree": 2, "too_close_to_tell": 5}, "mean_difference": 0.108, "mean_absolute_difference_as_percent_of_the_mean_size": 39.9, "mean_absolute_difference_in_changes_between_members_as_percent_of_their_mean_size": 42.1}, "HSE06 against r²SCAN": {"on_each_member's_sign": {"agree": 8, "disagree": 0, "too_close_to_tell": 2}, "on_each_pair's_order": {"agree": 42, "disagree": 1, "too_close_to_tell": 2}, "mean_difference": 0.0491, "mean_absolute_difference_as_percent_of_the_mean_size": 14.7, "mean_absolute_difference_in_changes_between_members_as_percent_of_their_mean_size": 14.5}, "r²SCAN with spin–orbit coupling against r²SCAN": {"on_each_member's_sign": {"agree": 8, "disagree": 0, "too_close_to_tell": 2}, "on_each_pair's_order": {"agree": 43, "disagree": 1, "too_close_to_tell": 1}, "mean_difference": 0.0051, "mean_absolute_difference_as_percent_of_the_mean_size": 24.8, "mean_absolute_difference_in_changes_between_members_as_percent_of_their_mean_size": 24.3}}}, {"quantity": "the mean weak-field Hall coefficient at 295 K, for the phonons' own scattering, in 1e-10 m³/C", "methods_and_checks": ["Plane-wave PAW DFT, on perfect crystals at zero pressure, some of which may really be disordered, or stable only at another pressure or temperature. The main method is r²SCAN. The linearised Boltzmann equation was solved at 295 K, at each functional's own 0 K lattice and without spin–orbit coupling, with harmonic phonons and their couplings from density-functional perturbation theory. It leaves out thermal expansion, anharmonicity, defects and all other scattering. The mean is a third of the Hall tensor's trace, and is negative for electrons. Our Hall coefficients missed their lab check, which was fixed beforehand for equal paths. In 15 nonmagnetic compounds at room temperature, two of them silicides and none an aluminide, the main method's differed from the measured ones by a median 59%, with one sign wrong, and 5 of 14 elements' signs were wrong too. For equal times the compounds' differed by 57%, with no sign wrong. With the phonons' own scattering they differed by 39%, with no sign wrong, in the 14 that gave a value. Most of the measurements are of films or were read off figures, and three doubtful ones were left out. Other studies of three of our worst misses, which we looked for only afterwards, differ from those used by up to tenfold and lie nearer to ours, so these figures may overstate our errors up to twofold."], "members": [{"member": "SrMg (Pm-3m)", "r²SCAN": 1.85, "PBEsol": 3.03, "RPBE": 2.25}, {"member": "YMg (Pm-3m)", "note": "In r²SCAN, PBEsol and RPBE the program puts the Hall tensor's numerical error at over 5%.", "r²SCAN": -0.092, "PBEsol": 0.003, "RPBE": -0.224}, {"member": "MgRh (Pm-3m)", "note": "In HSE06 the program warned of a possible lower state, with a gap or unpaired spins, though true metals can get that warning too. None was searched for.", "r²SCAN": 1.04, "PBEsol": 1.13, "RPBE": 1.12}, {"member": "MgPd (Pm-3m)", "note": "Its lattice has imaginary harmonic phonons at 295 K in r²SCAN, PBEsol and RPBE, of up to 1.9i meV. Whether the real crystal keeps this structure wasn't calculated. There's no value in r²SCAN, PBEsol and RPBE."}, {"member": "MgAg (Pm-3m)", "r²SCAN": 0.383, "PBEsol": 0.414, "RPBE": 0.189}, {"member": "LaMg (Pm-3m)", "note": "In r²SCAN the program warned that its phonons hadn't converged with their meshes.", "r²SCAN": -1.7, "PBEsol": -1.05, "RPBE": -1.79}, {"member": "LuMg (Pm-3m)", "r²SCAN": -1.4, "PBEsol": -1.46, "RPBE": -1.61}, {"member": "MgAu (Pm-3m)", "r²SCAN": -0.412, "PBEsol": -0.315, "RPBE": -0.658}, {"member": "MgHg (Pm-3m)", "note": "In PBEsol and RPBE the program puts the Hall tensor's numerical error at over 5%. In RPBE the resistivity hadn't converged with the scattering's mesh. With the phonons' scattering, the methods disagree on the mean Hall coefficient's sign. In r²SCAN, PBEsol and RPBE the program warned that its phonons hadn't converged with their meshes.", "r²SCAN": 0.13, "PBEsol": 0.056, "RPBE": -0.095}, {"member": "MgTl (Pm-3m)", "note": "In r²SCAN and PBEsol the program puts the Hall tensor's numerical error at over 5%.", "r²SCAN": -0.027, "PBEsol": -0.079, "RPBE": -0.62}], "agreement": {"margin": 0.05, "all methods": {"on_each_member's_sign": {"agree": 6, "disagree": 1, "too_close_to_tell": 2}, "on_each_pair's_order": {"agree": 33, "disagree": 2, "too_close_to_tell": 1}}, "PBEsol against r²SCAN": {"on_each_member's_sign": {"agree": 7, "disagree": 0, "too_close_to_tell": 2}, "on_each_pair's_order": {"agree": 34, "disagree": 2}, "mean_difference": 0.217, "mean_absolute_difference_as_percent_of_the_mean_size": 33.1, "mean_absolute_difference_in_changes_between_members_as_percent_of_their_mean_size": 32.2}, "RPBE against r²SCAN": {"on_each_member's_sign": {"agree": 7, "disagree": 1, "too_close_to_tell": 1}, "on_each_pair's_order": {"agree": 34, "disagree": 1, "too_close_to_tell": 1}, "mean_difference": -0.134, "mean_absolute_difference_as_percent_of_the_mean_size": 30.9, "mean_absolute_difference_in_changes_between_members_as_percent_of_their_mean_size": 22.7}}}, {"quantity": "the transverse magnetoresistance at 295 K, in 10 T and for a path of 10 nm, in %", "methods_and_checks": ["Plane-wave PAW DFT, on perfect crystals at zero pressure, some of which may really be disordered, or stable only at another pressure or temperature. The main method is r²SCAN. Every method takes the main one's 0 K lattice. The transport is semiclassical, and the scattering isn't calculated: all states are assumed to have equal paths. It's a mean over three axes at right angles, and has no lab check."], "members": [{"member": "SrMg (Pm-3m)", "r²SCAN": 1.8, "PBEsol": 1.9, "LAK": 1.8, "HSE06": 1.8, "r²SCAN with spin–orbit coupling": 1.8}, {"member": "YMg (Pm-3m)", "r²SCAN": 0.72, "PBEsol": 0.69, "LAK": 0.82, "HSE06": 0.75, "r²SCAN with spin–orbit coupling": 0.7}, {"member": "MgRh (Pm-3m)", "note": "In HSE06 the program warned of a possible lower state, with a gap or unpaired spins, though true metals can get that warning too. None was searched for.", "r²SCAN": 0.35, "PBEsol": 0.37, "LAK": 0.35, "HSE06": 0.32, "r²SCAN with spin–orbit coupling": 0.33}, {"member": "MgPd (Pm-3m)", "note": "Its lattice has imaginary harmonic phonons at 295 K in r²SCAN, PBEsol and RPBE, of up to 1.9i meV. Whether the real crystal keeps this structure wasn't calculated.", "r²SCAN": 1.8, "PBEsol": 1.8, "LAK": 1.5, "HSE06": 1.7, "r²SCAN with spin–orbit coupling": 1.6}, {"member": "MgAg (Pm-3m)", "r²SCAN": 0.44, "PBEsol": 0.45, "LAK": 0.45, "HSE06": 0.46, "r²SCAN with spin–orbit coupling": 0.41}, {"member": "LaMg (Pm-3m)", "r²SCAN": 0.47, "PBEsol": 0.56, "LAK": 0.38, "HSE06": 0.4, "r²SCAN with spin–orbit coupling": 0.43}, {"member": "LuMg (Pm-3m)", "r²SCAN": 0.88, "PBEsol": 0.75, "LAK": 1.1, "HSE06": 1.1, "r²SCAN with spin–orbit coupling": 0.84}, {"member": "MgAu (Pm-3m)", "r²SCAN": 0.55, "PBEsol": 0.55, "LAK": 0.53, "HSE06": 0.62, "r²SCAN with spin–orbit coupling": 0.54}, {"member": "MgHg (Pm-3m)", "r²SCAN": 1.5, "PBEsol": 1.7, "LAK": 1.5, "HSE06": 1.5, "r²SCAN with spin–orbit coupling": 1.3}, {"member": "MgTl (Pm-3m)", "r²SCAN": 1.7, "PBEsol": 1.6, "LAK": 1.7, "HSE06": 1.7, "r²SCAN with spin–orbit coupling": 1.5}], "agreement": {"margin": 0.01, "all methods": {"on_each_member's_sign": {"agree": 10, "disagree": 0}, "on_each_pair's_order": {"agree": 39, "disagree": 3, "too_close_to_tell": 3}}, "PBEsol against r²SCAN": {"on_each_member's_sign": {"agree": 10, "disagree": 0}, "on_each_pair's_order": {"agree": 42, "disagree": 1, "too_close_to_tell": 2}, "mean_difference": 0.016, "mean_absolute_difference_as_percent_of_the_mean_size": 6.7, "mean_absolute_difference_in_changes_between_members_as_percent_of_their_mean_size": 15.9}, "LAK against r²SCAN": {"on_each_member's_sign": {"agree": 10, "disagree": 0}, "on_each_pair's_order": {"agree": 41, "disagree": 2, "too_close_to_tell": 2}, "mean_difference": -0.008, "mean_absolute_difference_as_percent_of_the_mean_size": 7.2, "mean_absolute_difference_in_changes_between_members_as_percent_of_their_mean_size": 19.4}, "HSE06 against r²SCAN": {"on_each_member's_sign": {"agree": 10, "disagree": 0}, "on_each_pair's_order": {"agree": 42, "disagree": 1, "too_close_to_tell": 2}, "mean_difference": 0.014, "mean_absolute_difference_as_percent_of_the_mean_size": 5.3, "mean_absolute_difference_in_changes_between_members_as_percent_of_their_mean_size": 13.3}, "r²SCAN with spin–orbit coupling against r²SCAN": {"on_each_member's_sign": {"agree": 10, "disagree": 0}, "on_each_pair's_order": {"agree": 44, "disagree": 0, "too_close_to_tell": 1}, "mean_difference": -0.076, "mean_absolute_difference_as_percent_of_the_mean_size": 7.4, "mean_absolute_difference_in_changes_between_members_as_percent_of_their_mean_size": 12.9}}}]}